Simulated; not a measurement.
{"formula": "ErScO2Se", "space_group": "P2_1/m", "property": "effective masses", "method": {"name": "r²SCAN without spin–orbit coupling or phonons, as the bare bands' conductivity masses, averaged over each edge's carriers at 300 K", "program": "Our DFT code and BoltzTraP2 26.3.1", "known_error": "We have no test with 4f electrons in the core, and in our tests against HSE06 with spin–orbit coupling, r²SCAN's mean masses were 8% off for the electrons of 12 semiconductors and 13% off for the holes of nine, which were mostly too light."}, "notes": ["A carrier's mass is the harmonic mean over directions.", "The distance to the next band is the least at one k-point, among the states within 0.1 eV of the edge.", "Real 4f levels, which are left out, can lie within the gap, and then take the place of a band edge.", "Coordinates of k are in the reciprocal axes of the conventional cell.", "The remaining notes are on the crystal's structure and ground state.", "Er is calculated as trivalent, with its 4f electrons held in the core, so their moment and levels are left out. Its PAW file is pslibrary's, regenerated with an added f projector that was set by agreement with VASP.", "The gap in r²SCAN is usually too narrow, but the 4f levels that are left out, above all Pr's and Tb's, can really lie inside a wide gap, and make the real one narrower still."], "values": {"electron_mass_mₑ": 0.82, "electron_masses_by_direction_mₑ": {"at 9° from c": 0.6, "at 9° from the normal to the bc plane": 0.98, "along b": 1.1}, "electron_density_of_states_mass_mₑ": 1.3, "effective_density_of_conduction_states_at_300_K_per_cm3": 3.9e+19, "conduction_bottom_at": "near k = (0.5, 0.45, −0.5)", "distance_to_the_next_conduction_band_eV": 0.0, "hole_mass_mₑ": 0.75, "hole_masses_by_direction_mₑ": {"along b": 0.29, "at 15° from the normal to the ab plane": 2.0, "at 15° from a": 10}, "hole_density_of_states_mass_mₑ": 1.9, "effective_density_of_valence_states_at_300_K_per_cm3": 6.7e+19, "valence_top_at": "Γ", "distance_to_the_next_valence_band_eV": 0.29}, "structure": {"cell": {"a": 6.303, "b": 3.901, "c": 7.258, "beta": 109.87}, "sites": [["Er", "2e", 0.1857, 0.25, 0.4317], ["Sc", "2e", 0.1595, 0.25, 0.9243], ["O", "2e", 0.9729, 0.25, 0.1074], ["O", "2e", 0.9841, 0.25, 0.6307], ["Se", "2e", 0.5355, 0.25, 0.2559]], "relaxed_in": "r²SCAN", "starting_structure": "a calculated one from the Alexandria database"}, "ground_state": {"method": "r²SCAN", "program": "our DFT code", "energy_above_hull_meV_per_atom": 0, "magnetic_order_without_4f_moments": "none"}, "run_times": {"this_property": ["Our DFT code, r²SCAN single point with band energies, 2 runs (10 atoms, 54 k-points): 8 s (bands at 1 k-point) and 14 s (bands at 98 k-points) on 4 vCPUs (Intel Xeon).", "Our DFT code, r²SCAN single point with band energies, 4 runs (10 atoms, 54 k-points): from 8 s (bands at 287 k-points) to 12 s (bands at 320 k-points) on 16 vCPUs (Intel Xeon), summing to 37 s.", "BoltzTraP2, band interpolation and Boltzmann transport (10 atoms, 4 bands, 600 irreducible k-points): 10 s on 4 vCPUs (AMD EPYC).", "Together these used 12 vCPU-minutes."]}}